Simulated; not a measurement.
{"formula": "LaIr2SnAs", "space_group": "P4/nmm", "property": "orbital make-up of the electronic states", "method": {"name": "r²SCAN, with Löwdin's projections of the states", "program": "our DFT code", "known_error": "In our tests on 61 crystals, our DFT code and VASP agreed within 0.05 eV on a centre and 1 point on a share nine times in ten, but another choice of orbitals often changes a share by 10 to 60% of itself, and typically moves a centre by 0.1 eV, or by 0.3 for an early metal's d and 0.7 for a metal's p."}, "notes": ["Our DFT code projects the states on free atoms' orbitals, made orthogonal by Löwdin's method, and our own script averages over energy, so counts and shares are approximate.", "A shell's centre is the mean energy of the middle 80% of its filled states, over all its element's atoms, and its marks are the means around their 10% and 90% points. Its count includes its share of the bonds, so a formally empty shell has one too.", "Energies are from the Fermi level, and states are counted down to −12 eV, or −17 for La 5d, Sn 5s, Sn 5p, As 4s and As 4p. A shell may have gaps between its marks, so its centre is a mean and needn't be a level. Weight in a distant band can pull a mark far out, and the centre too.", "Densities of states are of both spins, and are converged to about 5%, except beside narrow peaks and in dips. Those at the Fermi level are averaged over about 0.1 eV, so beside a steep edge they take in its tail.", "The rest of the states lies in shells that aren't named, such as most elements' outer s, or in no orbital, as between the atoms. Most metals' empty p shells aren't projected on, so their neighbours' counts and shares take in part of that weight.", "The d shell of La is wide enough to take in part of the neighbours' states, so its weight in the filled states and at the Fermi level can be too high.", "The f shell of La is empty in the free atom, so its count is mixed in from other states, and its weight in the filled states and at the Fermi level depends much on the projection.", "These states are calculated without spin–orbit coupling, which would split Ir 5d and Sn 5p."], "values": {"filled_shells": {"La 5d": {"electrons_per_atom": 2.1, "centre_eV": -2.77, "lower_mark_eV": -8.1, "upper_mark_eV": -0.5}, "La 4f": {"electrons_per_atom": 0.2, "centre_eV": -1.87, "lower_mark_eV": -5.1, "upper_mark_eV": -0.3}, "Ir 5d": {"electrons_per_atom": 8.1, "centre_eV": -2.82, "lower_mark_eV": -5.2, "upper_mark_eV": -1.2}, "Sn 5s": {"electrons_per_atom": 1.3, "centre_eV": -8.16, "lower_mark_eV": -9.3, "upper_mark_eV": -3.3}, "Sn 5p": {"electrons_per_atom": 2.7, "centre_eV": -3.46, "lower_mark_eV": -5.4, "upper_mark_eV": -0.9}, "As 4s": {"electrons_per_atom": 1.5, "centre_eV": -12.01, "lower_mark_eV": -13.2, "upper_mark_eV": -6.9}, "As 4p": {"electrons_per_atom": 3.4, "centre_eV": -4.41, "lower_mark_eV": -6.8, "upper_mark_eV": -1.0}}, "states_at_the_fermi_level_per_eV_per_atom": 0.33, "mean_states_per_eV_per_atom_in_ranges_from_the_fermi_level": {"−1.5 to 0 eV": 0.61, "−0.3 to 0 eV": 0.34, "0 to 0.3 eV": 0.34, "0 to 1.5 eV": 0.42}, "shares_at_the_fermi_level_percent": {"Ir 5d": 32, "La 5d": 28, "Sn 5p": 15, "As 4p": 12, "La 4f": 4, "Sn 5s": 1, "As 4s": 1, "the rest": 8}, "states_at_the_fermi_level_per_eV_per_atom_of_its_element": {"La 5d": 0.45, "La 4f": 0.06, "Ir 5d": 0.26, "Sn 5s": 0.024, "Sn 5p": 0.24, "As 4s": 0.014, "As 4p": 0.2}}, "structure": {"origin_choice": 2, "cell": {"a": 4.488, "c": 10.171}, "sites": [["La", "2c", 0.25, 0.25, 0.2684], ["Ir", "2a", 0.75, 0.25, 0], ["Ir", "2c", 0.25, 0.25, 0.6016], ["Sn", "2c", 0.25, 0.25, 0.8622], ["As", "2b", 0.75, 0.25, 0.5]], "relaxed_in": "r²SCAN", "starting_structure": "a calculated one from the Open Quantum Materials Database"}, "ground_state": {"method": "r²SCAN", "program": "our DFT code", "energy_above_hull_meV_per_atom": 21, "magnetic_order": "none"}, "notes_on_the_results": {"notes": ["Within 1.5 eV of the Fermi level the density of states, per eV and atom and averaged over about 0.1 eV, is highest (0.86) at −1.05 eV. Within 1.5 eV of the Fermi level it is lowest (0.27) at +1.40 eV."]}, "run_times": {"this_property": ["Our DFT code, r²SCAN single point with density of states (10 atoms, 256 k-points, 1,575-point k-mesh for the density of states): 21 s on 16 vCPUs (AMD EPYC)."]}}